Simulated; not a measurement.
{"formula": "Ba2YSbO6", "space_group": "Fm-3m", "property": "band gap under pressure", "method": {"name": "r²SCAN, from cells of slightly less and more volume with the shape and atoms relaxed, at 0 K", "program": "dft", "known_error": "In our tests of r²SCAN on nine mostly stiff crystals without moments, the gap's dE/d ln V was on average 1.0 eV from the measured one and its dE/dP 7 meV per GPa, though a soft crystal's error per GPa can be many times that."}, "notes": ["The slopes leave out spin–orbit coupling, which can change them.", "The remaining notes are on the crystal's structure and ground state.", "The gap in r²SCAN is typically 20 to 30% too narrow, by our tests."], "structure": {"cell": {"a": 8.434}, "sites": [["Ba", "8c", 0.25, 0.25, 0.25], ["Y", "4a", 0, 0, 0], ["Sb", "4b", 0.5, 0.5, 0.5], ["O", "24e", 0.2639, 0, 0]], "relaxed_in": "r²SCAN", "starting_structure": "a calculated one from the Materials Project"}, "values": {"gap_slope_with_pressure_meV_per_GPa": 80.7, "gap_slope_with_log_volume_eV": -11.6, "least_direct_gap_slope_with_log_volume_eV": -11.6, "hydrostatic_bulk_modulus_GPa": 144}, "ground_state": {"method": "r²SCAN", "program": "dft", "energy_above_hull_meV_per_atom": 0, "band_gap_eV": 4.76, "band_gap_with_spin_orbit_eV": 4.76, "magnetic_order": "none"}, "notes_on_the_results": {"notes": ["With 2% less and more volume (steps of 0.02 in ln V), and the shape and atoms relaxed, the pressure changes by +3.01 and −2.74 GPa, which is a bulk modulus of 144 GPa.", "The r²SCAN gap changes by +236 meV when squeezed and by −229 meV when stretched, so dE/d ln V is −11.61 eV and dE/dP is 80.7 meV per GPa.", "The gap stays direct, so the least direct gap has nearly the same slope."]}, "run_times": {"this_property": ["r²SCAN relaxation in a fixed cell, 3 runs (10 atoms, 7×7×7 k-mesh): from 10 s (1 step) to 24 s (3 steps) on 4 vCPUs (AMD EPYC), summing to 52 s.", "r²SCAN single point with band energies, 3 runs (10 atoms, 4×4×4 k-mesh, bands at 22 k-points): 4 to 7 s each on 4 vCPUs (AMD EPYC), summing to 16 s.", "Together these used 4.5 vCPU-minutes."]}}